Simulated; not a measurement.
{"formula": "C18H15Br2NO2", "space_group": "Pc", "property": "Bader charges", "method": {"name": "r²SCAN+rVV10, with Bader's analysis of the density", "program": "our DFT code", "known_error": "In our tests on over 100 crystals, our DFT code's and VASP's mean charges of an element differed by 0.01 e in the median, and by about 0.3 e at most, in perchlorates, where our DFT code's match a calculation with all the electrons."}, "notes": ["Sites are numbered by element in the order of the structure's list, and are given only where an element's atoms differ by 0.05 e or more.", "A Bader charge is not an oxidation state: in a salt it's usually smaller, and in an alloy it also counts how the atoms share the space.", "Our own script averages the atoms' charges, and gives any maximum of the density on a bond between two like atoms of a non-metal or metalloid to those atoms.", "The remaining notes are on the crystal's structure and ground state.", "In a crystal of molecules, the gap in r²SCAN+rVV10 was typically 35 to 45% narrower than by G₀W₀ in our tests."], "values": {"mean_charges_e": {"C": 0.14, "H": 0.09, "O": -1.2, "N": -1.34, "Br": -0.09}, "charges_of_unlike_sites_e": {"C1": -0.04, "C2": 1.5, "C3": 0.0, "C4": -0.03, "C5": -0.12, "C6": 0.02, "C7": 0.41, "C8": 0.01, "C9": -0.03, "C10": -0.02, "C11": 0.44, "C12": -0.02, "C13": -0.01, "C14": 0.02, "C15": 0.51, "C16": -0.11, "C17": 0.0, "C18": 0.0, "H1": 0.06, "H2": 0.08, "H3": 0.07, "H4": 0.51, "H5": 0.04, "H6": 0.07, "H7": 0.06, "H8": 0.07, "H9": 0.03, "H10": 0.08, "H11": 0.04, "H12": 0.1, "H13": 0.05, "H14": 0.08, "H15": 0.06, "O1": -1.27, "O2": -1.13}, "mean_basin_volumes_Å3": {"C": 10.1, "H": 6.4, "O": 16.5, "N": 12.9, "Br": 37.6}}, "structure": {"cell": {"a": 9.156, "b": 4.797, "c": 18.776, "beta": 91.98}, "sites": [["C", "2a", 0, 0.0745, 0], ["C", "2a", 0.1315, 0.0414, 0.5397], ["C", "2a", 0.1577, 0.1341, 0.7775], ["C", "2a", 0.1883, 0.0063, 0.7134], ["C", "2a", 0.2536, 0.3347, 0.805], ["C", "2a", 0.315, 0.0724, 0.6773], ["C", "2a", 0.3506, 0.0744, 0.1116], ["C", "2a", 0.3784, 0.409, 0.7697], ["C", "2a", 0.4077, 0.2778, 0.706], ["C", "2a", 0.485, 0.1716, 0.0961], ["C", "2a", 0.5188, 0.2995, 0.0245], ["C", "2a", 0.5246, 0.0894, 0.9645], ["C", "2a", 0.6147, 0.2167, 0.1415], ["C", "2a", 0.6475, 0.1729, 0.2139], ["C", "2a", 0.711, 0.3783, 0.102], ["C", "2a", 0.7714, 0.2973, 0.2438], ["C", "2a", 0.8392, 0.4903, 0.1314], ["C", "2a", 0.8682, 0.4511, 0.2039], ["H", "2a", 0.0028, -0.0055, 0.4447], ["H", "2a", 0.061, 0.0767, 0.8058], ["H", "2a", 0.1141, 0.1506, 0.1917], ["H", "2a", 0.2128, 0.3512, 0.055], ["H", "2a", 0.4165, 0.0006, 0.4542], ["H", "2a", 0.4512, 0.433, 0.2917], ["H", "2a", 0.4441, 0.4704, 0.0102], ["H", "2a", 0.5048, 0.3347, 0.6781], ["H", "2a", 0.5596, 0.191, 0.916], ["H", "2a", 0.5765, 0.0535, 0.247], ["H", "2a", 0.6011, 0.0778, 0.4788], ["H", "2a", 0.9138, 0.3917, 0.5995], ["H", "2a", 0.9018, 0.0136, 0.5225], ["H", "2a", 0.9647, 0.4573, 0.7292], ["H", "2a", 0.9945, 0.3009, 1.0013], ["O", "2a", 0.1475, 0.2955, 0.548], ["O", "2a", 0.6631, 0.4268, 0.0345], ["N", "2a", 0.231, 0.1447, 0.0651], ["Br", "2a", 0.2139, 0.5129, 0.8924], ["Br", "2a", 0.8044, 0.2689, 0.3442]], "relaxed_in": "r²SCAN+rVV10", "starting_structure": "a measured one from the Crystallography Open Database"}, "ground_state": {"method": "r²SCAN+rVV10", "program": "our DFT code", "energy_above_hull_meV_per_atom": 240, "magnetic_order": "none"}, "notes_on_the_results": {"notes": ["The basins leave out 3% of the cell, where the density is under 0.001 electrons per bohr³.", "The remaining notes are on the crystal's structure and ground state.", "Its volume ends 5% smaller than in the measured structure from which it began. The calculation leaves out thermal and zero-point expansion."]}, "run_times": {"this_property": ["Our DFT code, r²SCAN+rVV10 single point with Bader charges (76 atoms, 48 k-points): 75 s on 16 vCPUs (Intel Xeon)."]}}